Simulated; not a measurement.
{"material": "amorphous Ga₀.₆La₀.₄O₁.₅ on GaN", "family": "amorphous insulators on GaN and silicon carbide", "design": {"channel": "GaN", "host": "Ga", "guest": "La", "share": 0.4, "nitrogen": 0}, "what": "one cell of amorphous Ga₀.₆La₀.₄O₁.₅", "formula": "Ga25La17O63", "method": "Quenched from the melt with the learned potential PET-MAD, which also gave the vibrations, and relaxed with its cell in r²SCAN (our DFT code). The gap with vibrations is from one snapshot, so its difference from the gap at rest is noisy. A gap is at Γ. It passes over one filled level for every 20 anions, and up to as many empty ones that are spread over fewer than ten atoms. The optical permittivity is from r²SCAN in VASP.", "check_against_measurements": {"summary": "Barriers for holes were compared with 18 photoemission values from three groups, mostly of simple oxides on GaN. A change of insulator within one group's values was 0.63 eV off, against 1.03 eV for predicting no change, but among the metal oxides alone it was hardly better than predicting no change. Barriers for electrons failed the same check (1.6 eV off, no better than no change), and oxynitrides, the interface's own dipole and the other properties are unchecked.", "properties": {"barrier for holes": {"bar": "missed, with an error in a change of 0.63 eV, where 0.5 was allowed and predicting no change gives 1.03", "least_change_taken_as_resolved": "0.65 eV"}}, "failed": {"barrier for electrons": "an error in a change of 1.63 eV, against a bar of 0.50 and 1.60 for predicting no change"}}, "known_limit": "Against 12 measured cases on GaN and SiC, ten of this method's conduction edges were within about 0.8 eV, as often high as low. MgO's was about 3 eV too low, and that of an oxide of Al and Ti 1.5 eV too high. So a change in the barrier for electrons between insulators was no better than predicting none.", "caveats": ["By our own rule, a cell is partly crystallised if its cations' strongest Bragg peak is over half a perfect crystal's. Glassy ones have 0.15 to 0.4 of it, and some lie between.", "The hybrid's gaps of these glasses can miss those of real films by about 2 eV either way. Silica's is 9.9 eV against a measured 8.9 (Afanas'ev and Stesmans, 2000), and MgO's barriers on GaN are 2.3 eV for holes and 0.1 for electrons, against a measured 1.2 and 2.8 (Supardan and colleagues, 2019)."], "quench_ps": 13.8, "partly_crystallised": false, "density_g_cm3": 5.248, "optical_permittivity_zz": 3.57, "gap_ev": {"r2scan": 3.374, "hse06": 4.407, "dielectric_dependent_pbe0": 5.418, "dielectric_dependent_pbe0_with_vibrations": 5.307}, "cations": {"Ga": {"anions_around": 4.24, "median_bond_angstrom": 1.859}, "La": {"anions_around": 6.765, "median_bond_angstrom": 2.492}}, "largest_force_left_ev_angstrom": 0.04, "structure_from_learned_potential": {"lattice_angstrom": [[11.741, 0.0, 0.0], [0.0, 11.741, 0.0], [0.0, 0.0, 11.741]], "sites_fractional": [["O", 0.2604, 0.9, 0.3027], ["Ga", 0.8065, 0.1277, 0.2626], ["Ga", 0.5598, 0.891, 0.9216], ["La", 0.217, 0.4606, 0.438], ["Ga", 0.3153, 0.2186, 0.207], ["Ga", 0.0947, 0.21, 0.3596], ["O", 0.6966, 0.2472, 0.2962], ["O", 0.4335, 0.2002, 0.6841], ["O", 0.0915, 0.0484, 0.3139], ["O", 0.2928, 0.2652, 0.892], ["O", 0.678, 0.4991, 0.8637], ["O", 0.1879, 0.9758, 0.0794], ["La", 0.0333, 0.817, 0.8222], ["La", 0.9689, 1.0, 0.4695], ["O", 0.8025, 0.9028, 0.0561], ["La", 0.5811, 0.6441, 0.2241], ["Ga", 0.6235, 0.4097, 0.3756], ["La", 0.9873, 0.3184, 0.1497], ["Ga", 0.049, 0.4442, 0.8912], ["Ga", 0.8349, 0.7572, 0.004], ["O", 0.1872, 0.6167, 0.308], ["O", 0.1883, 0.2314, 0.1049], ["O", 0.0079, 0.2986, 0.9327], ["O", 0.7789, 0.013, 0.376], ["O", 0.4283, 0.4456, 0.7754], ["Ga", 0.689, 0.9119, 0.1639], ["Ga", 0.7168, 0.5695, 0.5356], ["O", 0.8083, 0.8937, 0.5689], ["O", 0.5963, 0.4442, 0.2233], ["La", 0.8571, 0.2884, 0.5223], ["O", 0.6875, 0.8132, 0.2839], ["O", 0.9874, 0.7356, 0.9915], ["La", 0.2818, 0.5824, 0.7356], ["O", 0.7566, 0.6474, 0.0867], ["O", 0.1738, 0.4684, 0.993], ["Ga", 0.1371, 0.0245, 0.6734], ["O", 0.6704, 0.0646, 0.1783], ["Ga", 0.7183, 0.8616, 0.437], ["La", 0.4736, 0.7025, 0.5238], ["O", 0.386, 0.7914, 0.7006], ["O", 0.0391, 0.5234, 0.4973], ["O", 0.9251, 0.2081, 0.3412], ["O", 0.9908, 0.6995, 0.6673], ["La", 0.1443, 0.6585, 0.0735], ["Ga", 0.559, 0.2516, 0.6022], ["O", 0.9017, 0.1258, 0.1319], ["O", 0.4062, 0.9183, 0.9227], ["O", 0.8004, 0.7466, 0.8487], ["O", 0.435, 0.1178, 0.1995], ["Ga", 0.9891, 0.535, 0.6474], ["La", 0.3773, 0.9323, 0.1247], ["O", 0.0612, 0.2217, 0.515], ["O", 0.7912, 0.6955, 0.4709], ["O", 0.5929, 0.5724, 0.4126], ["La", 0.8116, 0.3096, 0.8376], ["Ga", 0.9026, 0.7671, 0.563], ["O", 0.057, 0.7908, 0.2114], ["Ga", 0.2706, 0.3476, 0.022], ["Ga", 0.2652, 0.0294, 0.4059], ["O", 0.9728, 0.3714, 0.6814], ["O", 0.6224, 0.1097, 0.5754], ["O", 0.7607, 0.4409, 0.4524], ["Ga", 0.1028, 0.2872, 0.6525], ["O", 0.8259, 0.5458, 0.6645], ["O", 0.9623, 0.5227, 0.1553], ["O", 0.2591, 0.1872, 0.3528], ["O", 0.8416, 0.1811, 0.6828], ["O", 0.1375, 0.1648, 0.7392], ["O", 0.4333, 0.7229, 0.3301], ["O", 0.2176, 0.7269, 0.8788], ["Ga", 0.2858, 0.7364, 0.2878], ["La", 0.1337, 0.1168, 0.9372], ["Ga", 0.851, 0.05, 0.0066], ["La", 0.9808, 0.6472, 0.3319], ["O", 0.6147, 0.9365, 0.7927], ["O", 0.5986, 0.5899, 0.6428], ["O", 0.9595, 0.0047, 0.9023], ["O", 0.5781, 0.8776, 0.5029], ["O", 0.3131, 0.7429, 0.1308], ["O", 0.4085, 0.0298, 0.4629], ["O", 0.1084, 0.3559, 0.3012], ["O", 0.7858, 0.365, 0.0631], ["O", 0.5732, 0.8494, 0.0691], ["Ga", 0.12, 0.9303, 0.2135], ["Ga", 0.3462, 0.3079, 0.7516], ["Ga", 0.5801, 0.4718, 0.7449], ["La", 0.6092, 0.2807, 0.1218], ["O", 0.1781, 0.9961, 0.5297], ["O", 0.2364, 0.3716, 0.6504], ["O", 0.6516, 0.3423, 0.688], ["O", 0.9942, 0.9583, 0.6701], ["O", 0.7531, 0.136, 0.9188], ["O", 0.9916, 0.8097, 0.4399], ["Ga", 0.835, 0.5142, 0.0601], ["Ga", 0.7913, 0.5956, 0.8113], ["O", 0.2017, 0.9543, 0.7995], ["O", 0.9004, 0.5132, 0.9087], ["Ga", 0.3093, 0.8422, 0.8261], ["La", 0.7985, 0.0098, 0.7415], ["La", 0.4743, 0.9908, 0.6444], ["La", 0.5695, 0.0973, 0.3769], ["O", 0.0943, 0.5334, 0.7727], ["O", 0.308, 0.5938, 0.548], ["O", 0.384, 0.3437, 0.1306], ["O", 0.5323, 0.3069, 0.4553]]}, "structure_after_r2scan": {"lattice_angstrom": [[11.955, -0.109, 0.163], [-0.109, 11.513, 0.029], [0.163, 0.029, 11.756]], "sites_fractional": [["O", 0.2565, 0.9047, 0.306], ["Ga", 0.8044, 0.1341, 0.2702], ["Ga", 0.5609, 0.8897, 0.9234], ["La", 0.2064, 0.4574, 0.445], ["Ga", 0.3144, 0.219, 0.1993], ["Ga", 0.0973, 0.2106, 0.3552], ["O", 0.6948, 0.2502, 0.2952], ["O", 0.4405, 0.195, 0.6869], ["O", 0.0697, 0.0552, 0.3035], ["O", 0.2931, 0.2529, 0.8908], ["O", 0.6797, 0.501, 0.8642], ["O", 0.189, 0.9772, 0.0805], ["La", 0.037, 0.8019, 0.8182], ["La", 0.9556, 0.0163, 0.4706], ["O", 0.7954, 0.9035, 0.0554], ["La", 0.5755, 0.6395, 0.2229], ["Ga", 0.631, 0.3992, 0.3687], ["La", 0.9903, 0.3193, 0.1445], ["Ga", 0.0491, 0.4412, 0.8728], ["Ga", 0.8374, 0.7592, 0.0032], ["O", 0.1798, 0.6177, 0.3198], ["O", 0.1867, 0.2319, 0.1028], ["O", 0.0106, 0.2963, 0.9373], ["O", 0.7722, 0.0113, 0.3735], ["O", 0.4357, 0.4422, 0.7837], ["Ga", 0.6819, 0.9115, 0.1641], ["Ga", 0.7126, 0.5683, 0.5277], ["O", 0.7989, 0.9007, 0.5699], ["O", 0.594, 0.4385, 0.2205], ["La", 0.8842, 0.3235, 0.5289], ["O", 0.6791, 0.8103, 0.2838], ["O", 0.9878, 0.7392, 0.9953], ["La", 0.2875, 0.5775, 0.7481], ["O", 0.7562, 0.6458, 0.0837], ["O", 0.1796, 0.4686, 0.9689], ["Ga", 0.1341, 0.0147, 0.6679], ["O", 0.6643, 0.0664, 0.1805], ["Ga", 0.7142, 0.8605, 0.4361], ["La", 0.4702, 0.6924, 0.5227], ["O", 0.3895, 0.7824, 0.7052], ["O", 0.024, 0.5101, 0.5016], ["O", 0.9205, 0.211, 0.3578], ["O", 0.9817, 0.7065, 0.6557], ["La", 0.1422, 0.6559, 0.0717], ["Ga", 0.5676, 0.2475, 0.6045], ["O", 0.8935, 0.1313, 0.1363], ["O", 0.4113, 0.9239, 0.9152], ["O", 0.814, 0.7475, 0.8457], ["O", 0.432, 0.1168, 0.1983], ["Ga", 0.9916, 0.545, 0.6524], ["La", 0.3722, 0.9339, 0.1198], ["O", 0.0803, 0.2556, 0.5107], ["O", 0.7887, 0.6989, 0.4701], ["O", 0.5931, 0.5685, 0.4105], ["La", 0.8136, 0.3123, 0.8377], ["Ga", 0.8948, 0.7785, 0.5598], ["O", 0.0606, 0.7891, 0.2114], ["Ga", 0.2691, 0.3472, 0.014], ["Ga", 0.2719, 0.0311, 0.4113], ["O", 0.9961, 0.3771, 0.7134], ["O", 0.6242, 0.103, 0.5745], ["O", 0.7627, 0.4428, 0.4425], ["Ga", 0.1137, 0.2851, 0.6603], ["O", 0.8299, 0.531, 0.6645], ["O", 0.961, 0.5247, 0.1526], ["O", 0.2568, 0.1829, 0.3459], ["O", 0.8524, 0.1855, 0.6708], ["O", 0.135, 0.1548, 0.7378], ["O", 0.4244, 0.7138, 0.3321], ["O", 0.2225, 0.7266, 0.889], ["Ga", 0.2813, 0.7363, 0.2919], ["La", 0.1305, 0.1128, 0.9367], ["Ga", 0.8503, 0.0526, 0.0098], ["La", 0.9795, 0.6517, 0.3333], ["O", 0.6241, 0.9301, 0.795], ["O", 0.6032, 0.5877, 0.6414], ["O", 0.9577, 0.0044, 0.905], ["O", 0.5738, 0.8715, 0.5012], ["O", 0.3069, 0.742, 0.1354], ["O", 0.4056, 0.0271, 0.4757], ["O", 0.1089, 0.3579, 0.2937], ["O", 0.7857, 0.3632, 0.059], ["O", 0.5664, 0.8486, 0.0708], ["Ga", 0.1199, 0.9339, 0.218], ["Ga", 0.3546, 0.3026, 0.7552], ["Ga", 0.585, 0.4698, 0.7477], ["La", 0.6126, 0.2731, 0.116], ["O", 0.1611, 0.0111, 0.5177], ["O", 0.2436, 0.3727, 0.6668], ["O", 0.6549, 0.3375, 0.6943], ["O", 0.9918, 0.9489, 0.6693], ["O", 0.7558, 0.1372, 0.9201], ["O", 0.9789, 0.8227, 0.4319], ["Ga", 0.8376, 0.5143, 0.0575], ["Ga", 0.7955, 0.5943, 0.8085], ["O", 0.2025, 0.9452, 0.7894], ["O", 0.9023, 0.5116, 0.9042], ["Ga", 0.3116, 0.8418, 0.8276], ["La", 0.8065, 0.0103, 0.7456], ["La", 0.4848, 0.9839, 0.6526], ["La", 0.5654, 0.0946, 0.3797], ["O", 0.0924, 0.5648, 0.7738], ["O", 0.3023, 0.5889, 0.5559], ["O", 0.3815, 0.3453, 0.119], ["O", 0.5389, 0.3012, 0.4588]]}, "run_times": ["r²SCAN and HSE06 on the channel's crystal in our DFT code (4 atoms): 11 s on 16 vCPUs (Intel Xeon).", "melt, quench and vibrations of the glass with PET-MAD, 6 runs (105 atoms): 949 to 1,960 s each on 4 vCPUs (AMD EPYC, Intel Xeon).", "r²SCAN relaxation of the glass in our DFT code, 6 runs (105 atoms): 133 to 322 s each on 16 vCPUs (AMD EPYC).", "levels of the glass in our DFT code, once with HSE06 and twice with dielectric-dependent PBE0, 6 runs (105 atoms): 443 to 688 s each on 16 vCPUs (AMD EPYC, Intel Xeon).", "melt and quench of the insulator on the channel with PET-MAD, 10 runs (292 atoms): 711 to 6,301 s each on 16 vCPUs (AMD EPYC, Intel Xeon).", "r²SCAN relaxation of the stack in our DFT code, 10 runs (382 atoms): 344 to 1,364 s each on 16 vCPUs (AMD EPYC, Intel Xeon)."]}